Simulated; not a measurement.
{"formula": "ScRh4CuIn2", "space_group": "P4/mmm", "property": "plasma frequency and Fermi velocity", "method": {"name": "r²SCAN", "program": "The DFT code and BoltzTraP2 26.3.1", "known_error": "In our tests on 28 metals, its plasma frequencies missed the measured ones by 13% in the median and were mostly too high, most of all in the magnets Fe and FeSn, at 1.7 and 2.6 times the measured."}, "notes": ["BoltzTraP2 interpolated the bands from 168 irreducible k-points. The sums over the Fermi surface are at 300 K, without spin–orbit coupling. The plasma frequency is Drude's, unscreened. All electrons are taken to have one mean free path λ, which isn't calculated. Correlations that make electrons heavier are left out."], "values": {"plasma_frequency_eV": 3.72, "rms_fermi_velocity_1e5_m_per_s": 4.53, "resistivity_times_mean_free_path_1e-16_ohm_m2": 17.3, "lowest_plasma_frequency_eV": 3.17, "highest_plasma_frequency_eV": 3.96, "resistivity_times_mean_free_path_along_best_axis_1e-16_ohm_m2": 15.6, "resistivity_times_mean_free_path_along_worst_axis_1e-16_ohm_m2": 21.9}, "structure": {"cell": {"a": 4.435, "c": 6.282}, "sites": [["Sc", "1a", 0, 0, 0], ["Rh", "4i", 0, 0.5, 0.2587], ["Cu", "1d", 0.5, 0.5, 0.5], ["In", "1b", 0, 0, 0.5], ["In", "1c", 0.5, 0.5, 0]], "relaxed_in": "r²SCAN", "starting_structure": "a calculated one from the Open Quantum Materials Database"}, "ground_state": {"method": "r²SCAN", "program": "dft", "energy_above_hull_meV_per_atom": 8, "magnetic_order": "none"}, "notes_on_the_results": {"notes": ["The plasma frequency is 3.96 eV in the ab plane and 3.17 along c, with a root mean square of 3.72. On their own k-mesh, these sums have 0.40 states per eV and atom at the Fermi level.", "The resistivity times λ is 15.6 × 10⁻¹⁶ Ω m² in the ab plane and 21.9 along c, with a harmonic mean of 17.3."]}, "run_times": {"this_property": ["r²SCAN single point with band energies, 2 runs (8 atoms, 392 k-points): 13 s (bands at 72 k-points) and 17 s (bands at 168 k-points) on 4 vCPUs (AMD EPYC).", "r²SCAN single point with band energies (8 atoms, 392 k-points, bands at 320 k-points): 15 s on 16 vCPUs (AMD EPYC).", "BoltzTraP2, band interpolation and Boltzmann transport, 2 runs (8 atoms, 9 bands): 6 s (168 irreducible k-points) and 8 s (72 irreducible k-points) on 4 vCPUs (Intel Xeon).", "Together these used 6.9 vCPU-minutes."]}}